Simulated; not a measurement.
{"formula": "YbZr(PO4)2", "space_group": "C2", "property": "magnetic ground state among collinear orders", "method": {"name": "r²SCAN", "program": "dft", "known_error": "On compounds of Ce, Yb and the actinides in our tests, it told rightly whether a magnet has a net moment or is an antiferromagnet in 29 of 41, and gave moments to 30 of 43 that have no magnetic order. Its competing phases and elements may have used any of our builds. Put on one zero, their energies agreed within 0.13 meV per atom in nine of ten, but about one magnetic run in fifty ended in another state."}, "notes": ["The moments are spins alone, and a site's is that within a sphere whose radius is about 0.4 of its atom's shortest bond.", "The values with spin–orbit coupling rest on a further run, with no atom moved and the spins started along c. All the others leave it out.", "The polarisation is averaged over about 0.1 eV.", "r²SCAN binds trivalent Yb too weakly, by about 0.6 eV for each Yb atom beyond its usual error, and divalent YbCl₂ by 0.4, in our tests against measurement. It also puts Yb's filled 4f levels too high, which narrows the gap of a compound of divalent Yb or closes it.", "r²SCAN can give a metal moments that are too large, or that the real one lacks, and can choose the wrong order."], "caution": "Some of these results are doubtful; see the notes after them.", "structure": {"cell": {"a": 7.34, "b": 4.904, "c": 7.76, "beta": 91.53}, "sites": [["Yb", "2a", 0, 0, 0], ["Zr", "2b", 0, -0.0099, 0.5], ["P", "4c", 0.1172, 0.5566, 0.2592], ["O", "4c", 0.051, 0.7465, 0.7277], ["O", "4c", 0.0661, 0.255, 0.2754], ["O", "4c", 0.2008, 0.6186, 0.0867], ["O", "4c", 0.2339, 0.653, 0.4182]], "relaxed_in": "r²SCAN", "starting_structure": "a calculated one from the Alexandria database"}, "values": {"magnetic_order": "ferrimagnetic", "kind_of_order_is_decided_in_this_method": false, "net_moment_μB_per_formula_unit": 0.3, "magnetisation_T": 0.025, "site_moments_μB": {"Yb": [0.3, -0.3], "Zr": 0.14}, "spin_polarisation_at_fermi_level_percent": 21, "with_spin_orbit": {"sizes_of_spin_moments_μB": {"Yb": 0.21, "Zr": 0.16}, "net_spin_moment_μB_per_formula_unit": 0.33}, "without_it_on_the_same_k_points": {"sizes_of_spin_moments_μB": {"Yb": 0.3, "Zr": 0.14}, "net_spin_moment_μB_per_formula_unit": 0.3}, "list_of_orders": [{"order": "parallel spins on Yb", "energy_meV_per_magnetic_atom": -8.9}, {"order": "the ground state's order (spins opposed in none of the Yb–Yb pairs at 4.41 Å and all at 7.76 Å)", "energy_meV_per_magnetic_atom": -1.4}, {"order": "spins opposed in all of the Yb–Yb pairs at 4.41 Å and none at 7.76 Å", "energy_meV_per_magnetic_atom": -0.4}, {"order": "parallel spins", "energy_meV_per_magnetic_atom": 0}]}, "ground_state": {"method": "r²SCAN", "program": "dft", "energy_above_hull_meV_per_atom": 60}, "notes_on_the_results": {"notes": ["By their coarse meshes of k-points, the list's energies can be several meV off.", "The magnetic order is undecided, since the lowest states are too close to rank with confidence. One of them has no net moment, and the values are for another. Spins are parallel out to 7.34 Å, and opposed in all of the Yb–Yb pairs at 7.76 Å and in none at 8.22 Å.", "This is the lowest state found from ten collinear starts. The list's distances and energies, per Yb, are from rougher runs with fewer k-points, on the structure relaxed from parallel spins. With the full k-points, and relaxed only where that promised a gain, this state lies 2.0 meV per Yb below the state whose large Yb spins are parallel. Relaxing this order promised next to no gain, so its structure is the one to which the parallel start relaxed. The list leaves out further states, from +1.0 up.", "The minority spin has a gap of 0.43 eV, with the Fermi level within 0.05 eV of its lower edge.", "With an open 4f shell on Yb, the crystal may really have a gap: in our tests r²SCAN left none in NaYbS₂, to which HSE06 gave 2.2 eV.", "Spin–orbit coupling takes the ground state's density of states at the Fermi level from 0.53 to 0.64 per eV per atom."]}}